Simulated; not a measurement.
{"material": "amorphous SiO₂/largely crystalline HfO₂ with an oxide layer of 75% Al and 25% Y", "family": "dipole layers between amorphous silica and largely crystalline hafnia", "design": {"dopant": "Al", "codopant": "Y", "share": 25}, "added_cations_1e14_per_cm2": {"Al": 5.44, "Y": 1.81}, "method": "Learned potentials made this structure. NEP89 quenched the two films, and PET-MAD relaxed them, and then, with every mass set to 25 u, melted the middle of the stack at 5000 K, held it at 3200 K for 4.5 ps, cooled it to 1400 K in 9 ps and then to 100 K, and relaxed it. r²SCAN at 500 eV (PAW, Γ point, dipole correction) then relaxed it for up to 12 steps, towards 0.12 eV/Å. Atoms tagged 0 stayed where the potentials put them, and those tagged 2 moved as one body. The undoped stacks' and crystalline oxides' values were calculated beforehand in the DFT code, with the same PAW files. A threshold shift is the vacuum step of a blank, which is the same stack with a layer of HfO₂, less this stack's.", "check_against_measurements": "This method missed its check: for six elements, differences between mean shifts were 0.32 V off, where 0.25 was allowed and predicting no change gives 0.44. That supports a large change's direction, and not its size. The other quantities are unchecked. Measured with Al alone, in other stacks: +40 mV for each 10¹⁴/cm² (Suarez-Segovia et al., IEEE Electron Device Letters), and +0.12 V for 0.56 nm of its oxide (Zheng et al., IEEE Transactions on Electron Devices, 2022). Measured with Y alone, in other stacks: −0.14 V for 0.1 nm of its oxide, and −0.22 V for 0.7 nm (Zheng et al., IEEE Transactions on Electron Devices, 2022).", "limits": "There is no silicon channel, gate metal or fixed charge, and the layer was put at the interface by hand. The potentials have no explicit long-range electrostatics. PET-MAD's energies favour large dipoles more than r²SCAN's do, so it probably exaggerates differences between layers. The slab's free faces can set its gap. The melt's height is fixed by an assumed volume for each oxide, which the added thickness mostly repeats.", "note": "This is one small glass. Its step scatters from glass to glass by 0.6 to 1.2 V, depending on the layer, so only the mean of many is a prediction. A state's shares are as the DFT code divides it among the atoms, and another division would give other shares.", "zero_of_the_shifts": "The blank only adds HfO₂ to HfO₂, which should shift nothing, yet its vacuum step lies 0.26 ± 0.05 V from that of the stack with no layer, for an unknown cause. So the zero of these shifts is unsure by about that much, and those from the blank were mostly more negative than the measured ones. This layer's mean shift is negative from the blank and positive from the stack with no layer, so the calculation doesn't show which way it moves a threshold.", "threshold_shift_of_all_cells_V": {"mean": -0.074, "standard_error": 0.081, "cells": 128, "mean_from_the_stack_with_no_layer": 0.19}, "r2SCAN": {"vacuum_step_hafnia_less_silica_eV": -1.125, "slab_gap_eV": 4.48, "highest_filled_state_shares": {"Si": 0.0, "O": 0.95, "Hf": 0.01, "Al": 0.03, "Y": 0.01}, "lowest_empty_state_shares": {"Si": 0.0, "O": 0.4, "Hf": 0.6, "Al": 0.0, "Y": 0.0}, "threshold_shift_V": -0.403, "largest_force_left_eV_per_angstrom": 0.26, "dopants": {"Al": {"effective_coordination_number": 4.11, "oxygen_bond_angstrom": 1.794, "share_of_its_oxygens_on_Si": 0.38, "share_of_its_oxygens_on_Hf": 0.57}, "Y": {"effective_coordination_number": 4.26, "oxygen_bond_angstrom": 2.19, "share_of_its_oxygens_on_Si": 0.33, "share_of_its_oxygens_on_Hf": 0.56}}, "Si_O_Si_bridges": 42, "oxygens_on_one_Si": 12, "O_O_bonds": 0}, "structure_from_the_learned_potentials": {"cell_angstrom": [10.5, 10.5, 29.0], "elements": "Si O O O O O O O O O Si O Si O O Si Si Si O O O O Si O O O O O Si O O Si O O O Si Si O O O O O O O O Si O Si O O Si Si Si O Si Si Si Si O O Si O O Si O O O Si O O Si O O O Hf Hf Hf O O Hf Hf O O O O Hf O O O Hf O O Hf O O O Hf O O Hf Hf Hf O Hf O O O O Hf O Hf O O O Hf Hf O O O O Hf O Hf O Hf O O O O Hf O O O O O O O Hf O O O O Hf Hf O Al O Al O Al O Al Y O Al O Y O O Al O O O O", "tags": "10111111100010110000100100100100111111000100100010111111100011001100011121121111111122221112121212122121122122222111212221212212122211211121122211111111111111111111", "positions_angstrom": [[8.977, 4.197, 11.482], [1.604, 3.578, 8.805], [9.049, 1.538, 9.865], [0.948, 1.979, 11.044], [8.974, 5.66, 12.186], [7.956, 9.67, 10.036], [9.013, 0.142, 12.192], [7.435, 3.829, 11.047], [6.399, 9.924, 12.394], [5.848, 6.997, 9.168], [1.526, 3.075, 7.272], [8.261, 9.441, 5.541], [1.152, 3.429, 10.359], [1.726, 1.472, 7.207], [0.012, 7.672, 11.287], [2.155, 6.114, 14.364], [8.939, 3.014, 6.187], [4.393, 4.19, 7.214], [9.164, 0.213, 7.664], [5.529, 4.785, 6.156], [5.902, 1.896, 12.361], [5.599, 0.946, 6.37], [9.341, 0.075, 6.047], [2.801, 7.252, 15.245], [7.541, 5.536, 7.726], [2.897, 3.779, 6.609], [8.974, 4.937, 15.533], [0.413, 10.182, 5.785], [8.28, 0.438, 8.985], [2.593, 10.051, 10.291], [4.138, 5.215, 8.447], [7.196, 8.347, 6.173], [2.294, 4.215, 11.212], [8.105, 8.121, 12.176], [3.846, 0.066, 12.498], [2.661, 9.733, 11.869], [2.971, 9.344, 8.874], [6.987, 3.867, 13.642], [1.435, 9.415, 8.025], [3.192, 10.084, 6.136], [8.231, 4.339, 5.484], [1.139, 9.674, 12.814], [5.116, 2.912, 7.91], [6.744, 0.899, 8.7], [8.435, 6.756, 9.882], [7.1, 5.345, 6.166], [7.702, 2.66, 7.211], [7.386, 6.855, 8.669], [9.111, 7.031, 17.206], [7.171, 6.848, 5.486], [3.564, 5.018, 11.794], [4.319, 6.554, 9.302], [6.341, 3.463, 12.207], [10.18, 4.202, 10.406], [5.348, 0.501, 12.983], [9.0, 7.055, 11.356], [7.855, 9.673, 11.672], [1.708, 10.411, 6.768], [7.702, 8.119, 7.703], [9.097, 1.572, 5.396], [9.059, 5.41, 17.069], [9.892, 4.425, 18.068], [4.488, 10.1, 8.366], [6.295, 1.896, 7.508], [3.33, 7.772, 8.882], [5.147, 0.744, 14.578], [5.653, 8.899, 6.191], [4.717, 10.113, 6.756], [10.487, 3.394, 6.698], [0.888, 6.913, 13.623], [1.084, 7.966, 12.446], [3.998, 6.206, 10.819], [4.821, 5.972, 23.604], [5.516, 6.564, 16.003], [5.585, 5.757, 17.97], [6.26, 9.475, 22.078], [0.071, 2.419, 18.055], [7.575, 5.074, 17.778], [1.372, 8.013, 17.801], [7.964, 0.72, 19.4], [2.46, 7.77, 19.384], [1.213, 0.652, 17.948], [9.075, 2.464, 19.526], [10.129, 9.511, 15.841], [2.379, 5.974, 23.553], [1.01, 2.474, 22.072], [10.072, 9.473, 23.604], [5.145, 0.724, 21.786], [1.969, 3.449, 17.706], [5.141, 2.506, 18.517], [9.061, 9.356, 19.176], [10.394, 7.724, 21.79], [5.356, 9.602, 18.179], [5.146, 7.722, 21.791], [6.51, 5.974, 19.894], [10.395, 4.224, 21.788], [0.093, 9.461, 17.803], [2.379, 2.474, 23.546], [0.239, 2.79, 15.985], [8.926, 4.222, 23.181], [6.263, 2.473, 22.082], [8.267, 4.396, 19.632], [10.072, 5.973, 23.604], [7.943, 7.656, 19.514], [4.463, 9.306, 16.364], [5.145, 4.222, 21.79], [2.421, 0.721, 21.59], [6.445, 0.827, 18.099], [1.011, 5.974, 22.078], [2.38, 9.477, 23.551], [3.673, 4.221, 23.178], [7.63, 2.476, 23.56], [7.673, 4.219, 21.597], [6.584, 2.62, 19.909], [2.505, 4.103, 19.517], [9.152, 3.065, 14.654], [7.673, 0.729, 21.597], [3.993, 0.905, 17.681], [7.672, 7.723, 21.596], [4.82, 9.472, 23.602], [3.673, 0.722, 23.176], [1.695, 5.939, 19.878], [6.26, 5.972, 22.08], [5.542, 3.795, 17.035], [3.674, 7.722, 23.18], [7.63, 9.477, 23.551], [6.612, 9.495, 19.955], [2.423, 4.225, 21.592], [1.28, 9.478, 19.95], [8.925, 7.723, 23.18], [10.074, 2.472, 23.601], [10.394, 0.723, 21.786], [4.351, 4.559, 19.018], [3.209, 5.614, 13.232], [4.821, 2.471, 23.604], [3.695, 2.299, 19.865], [1.172, 2.453, 19.916], [2.583, 0.644, 19.443], [7.63, 5.974, 23.553], [9.786, 1.047, 14.487], [6.608, 7.863, 17.934], [2.423, 7.723, 21.596], [1.01, 9.474, 22.076], [8.926, 0.723, 23.181], [3.815, 9.469, 19.457], [4.073, 7.6, 16.282], [2.628, 8.101, 11.942], [0.614, 10.382, 14.62], [7.738, 2.07, 15.562], [9.801, 1.485, 11.421], [9.173, 0.853, 17.558], [1.982, 3.334, 15.939], [5.664, 2.909, 15.114], [9.125, 6.122, 19.949], [3.695, 0.563, 15.802], [4.903, 4.134, 11.974], [7.473, 7.69, 15.802], [3.444, 2.449, 15.505], [9.389, 2.983, 12.535], [8.644, 0.426, 15.821], [3.98, 7.146, 18.057], [1.663, 4.824, 15.133], [7.43, 9.693, 15.767], [2.184, 0.072, 15.181]]}, "structure_after_r2SCAN": {"cell_angstrom": [10.5, 10.5, 29.0], "elements": "Si O O O O O O O O O Si O Si O O Si Si Si O O O O Si O O O O O Si O O Si O O O Si Si O O O O O O O O Si O Si O O Si Si Si O Si Si Si Si O O Si O O Si O O O Si O O Si O O O Hf Hf Hf O O Hf Hf O O O O Hf O O O Hf O O Hf O O O Hf O O Hf Hf Hf O Hf O O O O Hf O Hf O O O Hf Hf O O O O Hf O Hf O Hf O O O O Hf O O O O O O O Hf O O O O Hf Hf O Al O Al O Al O Al Y O Al O Y O O Al O O O O", "tags": "10111111100010110000100100100100111111000100100010111111100011001100011121121111111122221112121212122121122122222111212221212212122211211121122211111111111111111111", "positions_angstrom": [[8.91, 4.156, 11.451], [1.604, 3.578, 8.805], [9.042, 1.533, 9.872], [0.951, 2.013, 11.05], [8.993, 5.61, 12.166], [8.042, 9.64, 10.004], [9.099, 0.12, 12.203], [7.402, 3.812, 10.959], [6.52, 9.792, 12.31], [5.848, 6.997, 9.168], [1.526, 3.075, 7.272], [8.261, 9.441, 5.541], [1.081, 3.459, 10.335], [1.726, 1.472, 7.207], [0.185, 7.501, 11.323], [2.672, 6.107, 14.302], [8.939, 3.014, 6.187], [4.393, 4.19, 7.214], [9.164, 0.213, 7.664], [5.529, 4.785, 6.156], [6.085, 1.783, 12.179], [5.599, 0.946, 6.37], [9.341, 0.075, 6.047], [3.511, 7.291, 14.94], [7.541, 5.536, 7.726], [2.897, 3.779, 6.609], [9.525, 4.817, 15.365], [0.413, 10.182, 5.785], [8.28, 0.438, 8.985], [2.63, 10.065, 10.275], [4.138, 5.215, 8.447], [7.196, 8.347, 6.173], [2.102, 4.374, 11.204], [8.329, 8.109, 12.177], [4.013, -0.008, 12.46], [2.825, 9.678, 11.823], [2.979, 9.343, 8.858], [6.473, 4.067, 13.387], [1.435, 9.415, 8.025], [3.192, 10.084, 6.136], [8.231, 4.339, 5.484], [1.371, 9.552, 12.825], [5.116, 2.912, 7.91], [6.744, 0.899, 8.7], [8.474, 6.773, 9.868], [7.1, 5.345, 6.166], [7.702, 2.66, 7.211], [7.386, 6.855, 8.669], [9.675, 6.97, 16.953], [7.171, 6.848, 5.486], [3.579, 4.88, 11.623], [4.322, 6.556, 9.29], [6.166, 3.407, 11.964], [10.083, 4.156, 10.337], [5.534, 0.433, 12.87], [9.12, 6.99, 11.332], [7.99, 9.623, 11.636], [1.708, 10.411, 6.768], [7.702, 8.119, 7.703], [9.097, 1.572, 5.396], [9.625, 5.361, 16.88], [10.53, 4.451, 17.889], [4.488, 10.1, 8.366], [6.295, 1.896, 7.508], [3.332, 7.772, 8.868], [5.515, 0.651, 14.459], [5.653, 8.899, 6.191], [4.717, 10.113, 6.756], [10.487, 3.394, 6.698], [1.31, 6.829, 13.632], [1.325, 7.837, 12.405], [4.033, 6.168, 10.795], [5.609, 6.08, 23.51], [6.2, 6.701, 15.892], [6.244, 5.833, 17.854], [7.048, 9.583, 21.983], [0.801, 2.506, 18.028], [8.191, 5.006, 17.665], [2.024, 8.099, 17.691], [8.699, 0.827, 19.343], [3.182, 7.857, 19.241], [1.95, 0.753, 17.899], [9.842, 2.546, 19.508], [10.483, 9.484, 15.817], [3.168, 6.082, 23.458], [1.798, 2.582, 21.978], [10.86, 9.581, 23.509], [5.933, 0.832, 21.692], [2.662, 3.546, 17.631], [5.874, 2.643, 18.441], [9.805, 9.425, 19.053], [11.182, 7.832, 21.695], [6.197, 9.775, 17.888], [5.934, 7.831, 21.696], [7.249, 6.071, 19.792], [11.184, 4.332, 21.694], [0.812, 9.59, 17.709], [3.168, 2.582, 23.451], [0.919, 2.743, 15.897], [9.714, 4.33, 23.086], [7.051, 2.581, 21.988], [8.981, 4.468, 19.527], [10.86, 6.081, 23.509], [8.633, 7.739, 19.427], [4.969, 9.329, 16.309], [5.933, 4.33, 21.695], [3.209, 0.829, 21.496], [7.194, 1.041, 18.058], [1.799, 6.082, 21.983], [3.168, 9.585, 23.456], [4.461, 4.329, 23.084], [8.418, 2.584, 23.465], [8.461, 4.327, 21.502], [7.349, 2.78, 19.828], [3.243, 4.213, 19.428], [9.855, 2.98, 14.605], [8.461, 0.837, 21.502], [4.761, 1.028, 17.506], [8.46, 7.831, 21.502], [5.608, 9.581, 23.507], [4.462, 0.83, 23.081], [2.427, 6.04, 19.802], [7.048, 6.08, 21.985], [6.043, 3.902, 16.877], [4.462, 7.83, 23.085], [8.418, 9.585, 23.456], [7.367, 9.631, 19.819], [3.211, 4.333, 21.497], [2.053, 9.573, 19.853], [9.713, 7.831, 23.085], [10.862, 2.58, 23.506], [11.182, 0.831, 21.691], [5.116, 4.639, 19.018], [3.522, 5.344, 13.146], [5.609, 2.579, 23.51], [4.44, 2.366, 19.758], [1.927, 2.583, 19.843], [3.383, 0.683, 19.341], [8.418, 6.082, 23.458], [10.306, 0.978, 14.404], [7.245, 7.893, 17.876], [3.211, 7.831, 21.501], [1.798, 9.582, 21.982], [9.714, 0.831, 23.086], [4.585, 9.517, 19.202], [4.669, 7.615, 16.141], [2.824, 8.048, 11.809], [1.058, 10.266, 14.589], [8.31, 2.124, 15.425], [9.818, 1.482, 11.413], [9.865, 0.979, 17.482], [2.594, 3.399, 15.878], [6.123, 2.827, 15.033], [9.842, 6.217, 19.772], [4.145, 0.528, 15.746], [4.704, 3.749, 11.35], [8.085, 7.834, 15.742], [3.908, 2.392, 15.353], [9.372, 2.972, 12.524], [9.146, 0.488, 15.858], [4.534, 7.049, 17.868], [2.201, 4.966, 15.289], [7.81, 9.866, 16.096], [2.594, -0.066, 15.253]]}, "run_times": ["melt and quench of 2 cells with the learned potential PET-MAD, 64 runs (164 atoms): 2,008 to 5,995 s each on 4 vCPUs (AMD EPYC, Intel Xeon).", "r²SCAN relaxation, 128 runs (164 atoms): 88 to 833 s each on 16 vCPUs (AMD EPYC, Intel Xeon).", "HSE06 single point, 4 runs (164 atoms): 411 to 614 s each on 16 vCPUs (AMD EPYC)."]}